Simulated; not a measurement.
{"reaction": "Ru(iPr-amd)3 → Ru(iPr-amd)2 + iPr-amd", "what": "Loss of iPr-amd from tris(N,N'-diisopropylacetamidinato)ruthenium as a radical, in the gas", "ligands": {"iPr-amd": "N,N'-diisopropylacetamidinato"}, "about": "Each species is calculated as one uncharged molecule in vacuum, in its lowest form found, whatever its form in a real solid, liquid or vapour. Molecules are chosen to fill series, and some have never been made.", "series": ["Loss of iPr-amd from M(iPr-amd)3 as a radical, in the gas", "Loss of X from RuX3 as a radical, in the gas"], "method": {"program": "The DFT code, in Gaussian basis sets, with all electrons and scalar relativity (X2C).", "structures": "Shapes, conformers and spins were searched with the learned potential OrbMol-v2. The lowest few of each spin were then relaxed in PBE0-D3(BJ), which also gave the harmonic vibrations. That used x2c-TZVPPall on C and H, and the energies' basis on other atoms.", "energies": "Single points on those structures, each with a search for lower electronic states, in x2c-TZVPPall (quadruple zeta from K on) with added diffuse functions, and with no counterpoise correction. Open shells are unrestricted, and so is a singlet where that lowers it. Each species has the spin that is lowest in ωB97M-V, which is the main method. ωB97M(2) is a double hybrid. Its second-order term can fail badly for a partly filled d shell, above all in the first row.", "thermal_terms": "An ideal gas at 1 bar, of rigid rotors with PBE0-D3(BJ)'s unscaled harmonic vibrations. The entropy of modes under about 100 cm⁻¹ is damped by Grimme's formula. Only one conformer counts, so entropies and free energies of floppy molecules are rough. All the methods share these terms, and the spin–orbit shift.", "charges_and_bond_orders": "Intrinsic charges and spin populations come from the DFT code's own form of intrinsic atomic orbitals, and bond orders are Wiberg–Mayer indices in similar orbitals.", "spin_orbit_coupling": "Its shift is that of self-consistent two-component PBE0, in a triple-zeta basis with spin–orbit core potentials on heavy atoms. A light degenerate radical has its first-order lowering instead, and a free F, Cl or Br atom has its hydride's shift plus that lowering (an atom's from the DFT code's built-in PBE atom)."}, "check_against_measurements": "This reaction counts as unchecked, as the check had too few cases like it. On 30 measured transition metals' bond enthalpies (nearly all to F, Cl or methyl, and none of them to Zr or Hf), ωB97M-V is off by a mean of 18 kJ/mol (4.8%), and passes the marks that were set beforehand.", "check_of_the_search": "Of 139 random reactions that were searched again, with 2.5 times the effort and other random starts, 0 of 263 species and 2 of 32 saddles came out over 4 kJ/mol lower. The largest fall in a barrier was 41 kJ/mol (13%). The reaction enthalpies moved by a mean of 0.1 kJ/mol (0.04%). That leaves out 1 whose repeat hadn't ended.", "products_less_reactants": {"enthalpy_at_298_K_kJ_per_mol": {"ωB97M-V": 306.0, "PBE0-D3(BJ)": 289.8, "r²SCAN-D4": 298.8, "ωB97M(2)": 329.6}, "agreement": "The 4 values agree on its sign. They span 40 kJ/mol, or 13% of ωB97M-V's.", "its_parts_kJ_per_mol": {"ωB97M-V electronic energy": 316.5, "spin–orbit shift": -0.1, "PBE0-D3(BJ) zero-point energy": -12.5, "heating to 298 K": 2.0}, "PBE0-D3(BJ)_entropy_at_298_K_J_per_mol_K": 253, "ωB97M-V_Gibbs_energy_at_1_bar_kJ_per_mol": {"298 K": 230, "500 K": 178, "700 K": 126}, "D3(BJ)_dispersion's_part_of_PBE0's_value_kJ_per_mol": 74.4}, "the_broken_bond_in_PBE0-D3(BJ)": {"ligand": "iPr-amd", "binds": "by 2 of its 2 possible donor atoms", "distances_Å": {"Ru–N": [2.082, 2.095]}, "sum_of_those_bonds'_orders": 0.96, "ligand's_intrinsic_charge_e": -0.34, "ligand's_Bader_charge_e": -0.47, "electronic_energy_to_part_the_unrelaxed_fragments_kJ_per_mol": 452, "their_relaxation_afterwards_kJ_per_mol": {"the rest": -118, "the ligand": -35}}, "ceilings_on_the_rate": {"method": "A rough ceiling, as no path was searched: the equilibrium constant, times the rate at which the two products would rejoin if every collision of hard spheres 5 Å across did so, and at most kT/h. A barrier to rejoining, a change of spin or the need to line up makes the real rate lower, perhaps by powers of ten. It's the forward rate alone, in the high-pressure limit, so a small molecule at a reactor's pressure can be far slower, and a surface far faster. The rates aren't checked against measurements, and an error of 10 kJ/mol changes one 8-fold at 300 °C. The methods share their entropies, whose error can be tenfold too, and isn't in the spread.", "200 °C": {"log10_of_the_rate_per_s": {"ωB97M-V": -10.9, "PBE0-D3(BJ)": -9.1, "r²SCAN-D4": -10.1, "ωB97M(2)": -13.5}, "spread_across_methods_in_powers_of_ten": 4.4, "in_ωB97M-V": {"set_by": "the products' parting", "ΔH_kJ_per_mol": 304, "log10_of_the_prefactor_of_exp(−ΔH/RT)_per_s": 22.8}}, "300 °C": {"log10_of_the_rate_per_s": {"ωB97M-V": -5.0, "PBE0-D3(BJ)": -3.5, "r²SCAN-D4": -4.3, "ωB97M(2)": -7.1}, "spread_across_methods_in_powers_of_ten": 3.6, "in_ωB97M-V": {"set_by": "the products' parting", "ΔH_kJ_per_mol": 303, "log10_of_the_prefactor_of_exp(−ΔH/RT)_per_s": 22.7}}, "400 °C": {"log10_of_the_rate_per_s": {"ωB97M-V": -0.9, "PBE0-D3(BJ)": 0.4, "r²SCAN-D4": -0.3, "ωB97M(2)": -2.7}, "spread_across_methods_in_powers_of_ten": 3.1, "in_ωB97M-V": {"set_by": "the products' parting", "ΔH_kJ_per_mol": 302, "log10_of_the_prefactor_of_exp(−ΔH/RT)_per_s": 22.6}}}, "species": [{"species": "Ru(iPr-amd)3", "name": "tris(N,N'-diisopropylacetamidinato)ruthenium", "formula": "C24H51N6Ru", "spin": "doublet", "⟨S²⟩_in_ωB97M-V": 0.753, "spins_tried": ["doublet", "quartet", "sextet"], "starts_relaxed": {"by the learned potential": 74, "by DFT, until clearly higher": 5}, "in_PBE0-D3(BJ)": {"bonds_to_the_centre": [{"ligand": "iPr-amd", "count": 3, "binds": "by 2 of its 2 possible donor atoms", "distances_Å": {"Ru–N": [2.082, 2.095]}, "sum_of_those_bonds'_orders": 0.96, "ligand's_intrinsic_charge_e": -0.34}], "angles_degrees": {"N–Ru–N": [62, 88, 105, 106, 164]}, "centre's_charge_e": {"intrinsic": 1.01, "Bader": 1.4}, "centre's_intrinsic_spin_population": 0.88, "dipole_moment_D": 0.05, "highest_filled_level_eV": -4.8, "orbital_gap_eV": 3.46, "zero_point_energy_kJ_per_mol": 1931.6, "entropy_at_298_K_J_per_mol_K": 955, "strongest_harmonic_infrared_bands_[cm⁻¹,km/mol]": [[1463, 212], [1565, 399], [1585, 662], [3060, 239], [3118, 304]], "atoms_Å": "Ru 0.000 0.000 0.000; C -3.102 1.811 2.118; C -2.080 0.751 2.516; C -0.936 1.392 3.281; N -1.591 0.032 1.363; C -2.125 -1.080 0.891; C -3.383 -1.727 1.381; N -1.392 -1.545 -0.105; C -1.732 -2.711 -0.882; C -1.506 -2.471 -2.366; C -0.931 -3.924 -0.421; H -3.465 2.352 2.995; H -3.960 1.364 1.612; H -2.645 2.531 1.435; H -2.575 0.046 3.198; H -0.227 0.644 3.633; H -0.397 2.083 2.634; H -1.318 1.944 4.142; H -3.221 -2.786 1.588; H -4.165 -1.654 0.622; H -3.752 -1.252 2.286; H -2.796 -2.936 -0.738; H -2.115 -1.646 -2.734; H -1.755 -3.368 -2.938; H -0.460 -2.223 -2.544; H -1.127 -4.153 0.628; H 0.137 -3.725 -0.529; H -1.178 -4.807 -1.016; C 1.697 3.075 -1.112; C 1.850 2.770 0.367; C 1.143 3.837 1.197; N 1.355 1.449 0.675; C 1.862 0.659 1.605; C 2.942 1.024 2.574; N 1.260 -0.517 1.574; C 1.532 -1.587 2.502; C 2.456 -2.627 1.877; C 0.248 -2.247 2.976; H 0.648 3.013 -1.398; H 2.251 2.362 -1.722; H 2.061 4.080 -1.332; H 2.922 2.819 0.601; H 1.283 3.665 2.265; H 1.521 4.834 0.957; H 0.070 3.819 0.990; H 2.535 1.089 3.586; H 3.730 0.270 2.583; H 3.388 1.986 2.333; H 2.040 -1.173 3.383; H 2.656 -3.444 2.574; H 1.989 -3.046 0.983; H 3.409 -2.186 1.583; H 0.473 -3.064 3.665; H -0.295 -2.652 2.123; H -0.404 -1.536 3.482; C -1.889 2.839 -2.413; C -1.972 1.317 -2.368; C -3.202 0.885 -1.590; N -0.776 0.741 -1.800; C 0.284 0.378 -2.501; C 0.487 0.602 -3.966; N 1.166 -0.209 -1.712; C 2.462 -0.668 -2.149; C 2.457 -2.176 -2.377; C 3.547 -0.294 -1.152; H -1.037 3.172 -3.009; H -2.797 3.267 -2.843; H -1.769 3.236 -1.402; H -2.094 0.956 -3.398; H -3.115 1.199 -0.551; H -3.318 -0.198 -1.602; H -4.099 1.338 -2.018; H 0.777 -0.324 -4.466; H 1.285 1.330 -4.130; H -0.414 0.983 -4.442; H 2.706 -0.185 -3.104; H 1.728 -2.460 -3.137; H 3.441 -2.528 -2.697; H 2.195 -2.689 -1.449; H 4.518 -0.660 -1.492; H 3.326 -0.741 -0.183; H 3.611 0.785 -1.017"}}, {"species": "Ru(iPr-amd)2", "name": "bis(N,N'-diisopropylacetamidinato)ruthenium", "formula": "C16H34N4Ru", "spin": "triplet", "⟨S²⟩_in_ωB97M-V": 2.007, "spins_tried": ["singlet", "triplet", "quintet"], "electronic_energies_of_other_low_spins_over_this_one_kJ_per_mol": {"broken-symmetry singlet (a mixture of spins, with ⟨S²⟩ = 0.92 in ωB97M-V)": {"ωB97M-V": 38.6, "PBE0-D3(BJ)": 34.0, "r²SCAN-D4": 30.6, "ωB97M(2)": 34.6}}, "starts_relaxed": {"by the learned potential": 126, "by DFT, until clearly higher": 7}, "in_PBE0-D3(BJ)": {"bonds_to_the_centre": [{"ligand": "iPr-amd", "count": 2, "binds": "by 2 of its 2 possible donor atoms", "distances_Å": {"Ru–N": [2.071, 2.082]}, "sum_of_those_bonds'_orders": 0.98, "ligand's_intrinsic_charge_e": -0.34}], "angles_degrees": {"N–Ru–N": [63, 116, 117, 177]}, "centre's_charge_e": {"intrinsic": 0.68, "Bader": 0.98}, "centre's_intrinsic_spin_population": 1.85, "dipole_moment_D": 0.11, "highest_filled_level_eV": -4.79, "orbital_gap_eV": 3.63, "zero_point_energy_kJ_per_mol": 1286.3, "entropy_at_298_K_J_per_mol_K": 741, "strongest_harmonic_infrared_bands_[cm⁻¹,km/mol]": [[1250, 189], [1462, 146], [1537, 218], [1569, 677], [3059, 118]], "atoms_Å": "Ru 0.000 0.000 0.000; C -0.239 2.466 2.952; C -0.733 2.872 1.576; C -2.254 2.919 1.502; N -0.179 1.995 0.569; C 0.112 2.407 -0.654; C -0.114 3.792 -1.183; N 0.612 1.416 -1.383; C 0.869 1.575 -2.797; C -0.305 1.068 -3.625; C 2.176 0.905 -3.182; H -0.588 1.469 3.212; H -0.600 3.162 3.712; H 0.852 2.456 2.976; H -0.355 3.886 1.401; H -2.671 3.537 2.300; H -2.583 3.328 0.544; H -2.669 1.914 1.586; H -0.749 3.758 -2.069; H -0.589 4.436 -0.450; H 0.835 4.245 -1.478; H 0.990 2.643 -3.012; H -0.096 1.139 -4.695; H -0.521 0.028 -3.378; H -1.206 1.646 -3.412; H 2.130 -0.169 -3.008; H 2.397 1.068 -4.239; H 2.999 1.304 -2.587; C 2.559 -2.499 -1.260; C 1.076 -2.809 -1.419; C 0.610 -2.672 -2.858; N 0.276 -1.980 -0.544; C -0.111 -2.408 0.652; C 0.129 -3.802 1.151; N -0.699 -1.438 1.334; C -1.223 -1.629 2.668; C -0.158 -1.387 3.729; C -2.450 -0.760 2.877; H 3.164 -3.086 -1.955; H 2.745 -1.440 -1.442; H 2.893 -2.717 -0.244; H 0.924 -3.858 -1.139; H -0.449 -2.922 -2.941; H 0.742 -1.653 -3.215; H 1.178 -3.338 -3.512; H 1.192 -4.040 1.107; H -0.205 -3.930 2.177; H -0.396 -4.525 0.524; H -1.564 -2.667 2.762; H -0.573 -1.476 4.736; H 0.270 -0.390 3.616; H 0.659 -2.105 3.630; H -2.192 0.295 2.814; H -3.198 -0.968 2.111; H -2.891 -0.946 3.858"}}, {"species": "iPr-amd", "name": "the neutral radical of the N,N'-diisopropylacetamidinato ligand", "formula": "C8H17N2", "smiles": "CC([N]C(C)C)=NC(C)C", "spin": "doublet", "⟨S²⟩_in_ωB97M-V": 0.785}], "run_times": ["search over shapes, conformers and spins, with the learned potential OrbMol-v2, 3 runs (27 to 82 atoms): 97 to 3,660 s each on 4 vCPUs (AMD EPYC).", "PBE0-D3(BJ) relaxations and vibrations, in the DFT code (82 atoms): 386 s on one H200.", "single points in four functionals, with PBE0's charges and bond orders, in the DFT code (82 atoms): 130 s on one H200.", "PBE0-D3(BJ) relaxations and vibrations, in the DFT code (55 atoms): 5,878 s on 32 vCPUs (AMD EPYC).", "single points in four functionals, with PBE0's charges and bond orders, in the DFT code, 2 runs (55 atoms): 777 to 1,194 s each on 32 vCPUs (AMD EPYC).", "PBE0-D3(BJ) relaxations and vibrations, in the DFT code (27 atoms): 157 s on 8 vCPUs (AMD EPYC).", "single points in four functionals, with PBE0's charges and bond orders, in the DFT code (27 atoms): 99 s on 8 vCPUs (AMD EPYC).", "PBE0 single points without and with spin–orbit coupling, in the DFT code (82 atoms): 694 s on 32 vCPUs (AMD EPYC).", "PBE0 single points without and with spin–orbit coupling, in the DFT code (55 atoms): 702 s on 16 vCPUs (AMD EPYC).", "PBE0 single points without and with spin–orbit coupling, in the DFT code (27 atoms): 185 s on 8 vCPUs (AMD EPYC).", "PBE0-D3(BJ) single points of the two unrelaxed fragments, in the DFT code (55 atoms): 54 s on 32 vCPUs (AMD EPYC)."]}